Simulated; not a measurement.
{"formula": "Zr8Zn", "space_group": "I4/mmm", "property": "optical response and colour of a metal", "method": {"name": "r²SCAN", "program": "dft", "known_error": "In our tests on 21 metals, its reflectance near 633 nm missed the measured one by 4 percentage points in the median, but by 19 to 28 in copper, TiN and AuAl₂, and in an earlier test by 38 in VN."}, "notes": ["The spectrum is that of independent particles, without local fields or spin–orbit coupling. The free electrons' damping isn't calculated, but taken as 0.1 eV. The transitions between bands are smeared by 0.1 eV, and their lifetimes, which would smooth peaks and dips, are left out.", "A reflectance is a flat surface's at normal incidence, and the colour is that of its mirror reflection in daylight. They and ε are means over polarisations. The film is free-standing and has that mean ε, and the sunlight is AM1.5G. The sphere is far smaller than the wavelength, and a value for a range is a mean over photon energy. The dip is the lowest clear local minimum from 390 to 750 nm, and its place is only rough.", "The lowest plasmon is taken as the first energy at which ε₁ rises through zero with an ε₂ under 2, or under 5 if that zero is sharp. The strongest peak of energy loss can lie far higher. Over 8 eV ε₁ often grazes zero, so the plasmon can be many eV wide, and another zero could have counted. Its energy hasn't been tested against measurement."], "values": {"unscreened_plasma_energy_of_free_electrons_eV": 2.8, "least_unscreened_plasma_energy_over_polarisations_eV": 2.75, "polarisation_of_plasmon_and_onset": "none, as they are those of the mean ε", "lowest_plasmon_eV": 16.13, "interband_onset_eV": null, "reflectance_percent": {"450 nm": 54, "550 nm": 53, "633 nm": 62, "650 nm": 62}, "permittivity_at_633_nm": {"ε1": -7.5, "ε2": 19}, "dip_in_reflectance": {"wavelength_nm": 520, "reflectance_percent": 52}, "interband_ε2": {"0.5 eV": 118, "0.75 eV": 73, "1 eV": 59, "1.25 eV": 37, "1.5 eV": 27, "2 eV": 18, "3 eV": 17, "5 eV": 7.0}, "plasmonic_quality_−ε1/ε2_at_633_nm": 0.4, "colour_CIELAB": {"L*": 79, "a*": 6, "b*": 1, "C*": 6}, "sunlight_absorbed_by_an_opaque_piece_percent": 35, "daylight_through_a_10_nm_film_percent": 26, "width_of_hyperbolic_range_eV": 0.0, "absorption_of_a_small_sphere_in_water_um2_per_um3": {"400 to 700 nm": 15, "700 to 1350 nm": 4.1}, "mean_interband_ε2_from_800_to_2500_nm": 57}, "structure": {"cell": {"a": 9.632, "c": 4.306}, "sites": [["Zr", "8h", 0.3366, 0.3366, 0], ["Zr", "8i", 0.3318, 0, 0], ["Zn", "2a", 0, 0, 0]], "relaxed_in": "r²SCAN", "starting_structure": "a calculated one from the Alexandria database"}, "ground_state": {"method": "r²SCAN", "program": "dft", "energy_above_hull_meV_per_atom": 72, "magnetic_order": "none"}, "notes_on_the_results": {"notes": ["The free electrons' plasma energy is 2.80 eV (2.8 across c and 2.7 along c). With the transitions between bands, the lowest plasmon lies at 16.13 eV, where the mean ε₁ rises through zero and ε₂, with the free electrons' part, is 0.44.", "The mean ε₂ of the transitions between bands is already over 1 at 0.3 eV, the lowest energy that is looked at, so no onset is given. A clear window, in which it stays under 1 just above the plasmon, is looked for only where the plasmon lies under 5 eV.", "At 633 nm, depending on the polarisation, it reflects 63% across c and 59% along c, a contrast of 5 points by the unrounded values.", "The absorption of a small sphere of it in water has no strong, clear peak between 0.5 and 5 eV, but rises to 72 μm² per μm³ by 5 eV. The sphere's plasmon needs ε₁ near −3.5 and a small ε₂."]}, "run_times": {"this_property": ["r²SCAN single point with independent-particle optics (9 atoms, 320 k-points, 80-point k-mesh for the optics, 152 bands, k·p interpolation between the k-points): 69 s on 4 vCPUs (AMD EPYC)."]}}